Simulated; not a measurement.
{"formula": "Cs4BeBi2", "space_group": "R-3m", "property": "refractive index and optical absorption", "method": {"name": "r²SCAN with spin–orbit coupling, by independent particles, with the shift that would give HSE06's gap without the coupling, and without excitons, local fields or phonons", "program": "dft", "known_error": "In our tests it missed 15 measured gaps of compounds of Tl, Pb or Bi by 0.4 eV on average, mostly too low, and eight refractive indices were 4% too high."}, "notes": ["Each transition is smeared by 0.1 eV, which limits how well an onset is placed.", "The remaining notes are on the crystal's structure and ground state.", "Without spin–orbit coupling, the gap in r²SCAN+rVV10 of a compound of Pb, Bi or Po can be far wider than the real one, as it is in PbTe and Bi₂Te₃.", "With spin–orbit coupling a gap in r²SCAN+rVV10 is usually too narrow, so it needn't be nearer the real one than the gap without."], "caution": "Some of these results are doubtful; see the notes after them.", "structure": {"cell": {"a": 6.458, "c": 29.758}, "sites": [["Cs", "6c", 0, 0, 0.2077], ["Cs", "6c", 0, 0, 0.3625], ["Be", "3a", 0, 0, 0], ["Bi", "6c", 0, 0, 0.0785]], "relaxed_in": "r²SCAN+rVV10", "starting_structure": "a calculated one from the Alexandria database"}, "values": {"refractive_index_at_long_wavelengths": 2.42, "electronic_permittivity": 5.87, "refractive_index_at_589_nm": 2.96, "refractive_index_at_589_nm_by_polarisation": {"across c": 2.66, "along c": 3.47}, "birefringence_at_long_wavelengths": 0.374, "birefringence_at_589_nm": 0.815, "abbe_number": null, "onset_of_direct_absorption_at_1_per_μm_eV": 1.51, "onset_above_band_gap_eV": 0.5, "onset_of_direct_absorption_at_10_per_μm_eV": 2.1, "direct_absorption_at_589_nm_per_μm": 10, "efficiency_of_an_ideal_solar_cell_0.5_μm_thick_by_direct_absorption_percent": 20.4}, "ground_state": {"method": "r²SCAN+rVV10", "program": "dft", "energy_above_hull_meV_per_atom": 45, "magnetic_order": "none"}, "notes_on_the_results": {"notes": ["Every transition is moved up by 0.15 eV, which without the coupling would make the least direct gap 1.43 eV, as in HSE06. The coupling narrows r²SCAN's least direct gap by 0.42 eV, to 0.86 eV, which the shift makes 1.01 eV. It narrows r²SCAN's band gap by 0.25 eV, and the same change turns the 1.26 eV in HSE06 into 1.01 eV.", "Direct absorption that is under 1 per μm, but can still matter in a thick piece, begins at the least direct gap of 1.01 eV. The absorption at 589 nm is rough: near that height above the edge, a sum on this k-mesh without the coupling is up to 30% off the converged absorption. The absorption that is given below without the coupling is the converged one.", "Some polarisation reaches 1 per μm at 1.43 eV, and at 1.62 eV all of them do, a spread of 0.20 eV. By axis, it is first reached at 1.62 eV across c and 1.43 eV along c.", "Up to 8 eV, the mean ε₂, smoothed by 0.1 eV, has a peak of 7.3 at 3.5 eV.", "Light of 589 nm lies above the direct gap, so the index there is the real part of a complex one, which we haven't tested and which can change fast with the wavelength. The mean index doesn't rise from 656 nm to 486, where it is 2.87 and 2.86, so it has no Abbe number.", "Sunlight (AM1.5G) offers 47.8 mA/cm² above the band gap of 1.01 eV, of which a film 500 nm thick on a mirror, with no reflection at its front, absorbs 31.3. With only the radiative loss of a perfect absorber with that gap, a film's efficiency would be 20.4%.", "Without the coupling, by the same functional and shift, absorption would reach 1 per μm at 1.87 eV, which is 0.61 eV above its band gap of 1.26 eV; at 589 nm the absorption would be 4.8 per μm and the index 3.21; a film's efficiency would be 17.0%."]}, "run_times": {"this_property": ["r²SCAN single point, 2 runs (7 atoms): 9 s (36 k-points) and 14 s (108 k-points) on 4 vCPUs (Intel Xeon).", "r²SCAN single point with band energies, 2 runs (7 atoms, 36 k-points): 18 s (bands at 19 k-points) and 24 s (bands at 40 k-points) on 4 vCPUs (Intel Xeon).", "HSE06 single point with band energies (7 atoms, 49 k-points, bands at 3 k-points): 26 s on 16 vCPUs (Intel Xeon).", "r²SCAN+SOC single point with band energies (7 atoms, 36 k-points, with a search for the band edges over many further k-points): 9 s on 16 vCPUs (Intel Xeon).", "r²SCAN+SOC single point with independent-particle optics (7 atoms, 108 k-points, 2,916-point k-mesh for the optics, 186 bands): 6.1 min on 16 vCPUs (Intel Xeon).", "r²SCAN single point with independent-particle optics (7 atoms, 108 k-points, 2,916-point k-mesh for the optics, 93 bands): 37 s on 16 vCPUs (Intel Xeon).", "r²SCAN single point with independent-particle optics (7 atoms, 49 k-points, 93 bands, k·p interpolation between the k-points): 49 s on 4 vCPUs (Intel Xeon).", "Together these used 2.1 vCPU-hours."]}}